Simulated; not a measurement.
{"formula": "LaSc3S6", "space_group": "P2_1/m", "property": "Seebeck coefficient against doping and temperature", "of": {"carriers": "holes"}, "method": {"name": "Boltzmann equation at a constant relaxation time, on r²SCAN's bands with spin–orbit coupling", "program": "The DFT code and BoltzTraP2 26.3.1", "known_error": "In our tests on 18 doped crystals with gaps under 1 eV in r²SCAN, it missed 76 measured coefficients by 24 μV/K in the median, and nine in ten by under 100. Our checks add no k-points between the lines that a note describes, so a value can occasionally be off by several times what they show, above all where many bands cross near an edge, as in a supercell."}, "notes": ["Each mass is that of one parabolic band with as many holes and the same conductivity or Seebeck coefficient. Those are of the holes alone, and count the undoped crystal's own among them.", "The values without an axis are for grains of all orientations side by side. In so low a symmetry the axes are the conductivity's principal ones, which are found anew at each doping and temperature.", "While one sign of carrier conducts, the coefficient depends on how the relaxation time changes with energy, and not on its length. The second set of values has scattering in proportion to the density of states, which in doped crystals missed measurements by more, nearly always falling short, and sometimes had the wrong sign.", "The highest power factor is sought among the dopings of 10¹⁷ to 10²¹ per cm³ that give the coefficient the carriers' own sign, and leave the Fermi level within 0.5 eV of the gap.", "Doping only moves the Fermi level in the static crystal's bands, which is crude at 10²¹ per cm³. Phonon drag and polarons are left out, and whether the crystal can be so doped or so heated isn't calculated."], "caution": "Some of these results are doubtful; see the notes after them.", "structure": {"cell": {"a": 10.72, "b": 3.838, "c": 10.926, "beta": 109.42}, "sites": [["La", "2e", 0.0553, 0.25, 0.2008], ["Sc", "2e", 0.1612, 0.25, 0.5912], ["Sc", "2e", 0.4513, 0.25, 0.3364], ["Sc", "2e", 0.6766, 0.25, 0.9986], ["S", "2e", 0.1286, 0.25, 0.9649], ["S", "2e", 0.3892, 0.25, 0.5536], ["S", "2e", 0.477, 0.25, 0.1117], ["S", "2e", 0.7189, 0.25, 0.7654], ["S", "2e", 0.7952, 0.25, 0.252], ["S", "2e", 0.9189, 0.25, 0.5847]], "relaxed_in": "r²SCAN", "starting_structure": "a calculated one from the Alexandria database"}, "values": {"net_doping_per_cm3": [1e+18, 1e+19, 1e+20, 1e+21], "seebeck_coefficient_microvolt_per_K": {"300 K": [446, 253, 93, 4], "600 K": [536, 339, 156, 28], "900 K": [533, 389, 199, 55]}, "seebeck_coefficient_with_scattering_by_density_of_states_microvolt_per_K": {"300 K": [397, 205, 55, -19], "600 K": [481, 285, 104, -23], "900 K": [489, 331, 141, -13]}, "seebeck_coefficient_by_axis_microvolt_per_K": {"best conducting": {"300 K": [444, 250, 90, -26], "600 K": [529, 332, 147, null], "900 K": [552, 374, 181, 101]}, "second": {"300 K": [451, 257, 98, 31], "600 K": [548, 352, 171, null], "900 K": [496, 414, 229, 6]}, "third": {"300 K": [450, 256, 97, 12], "600 K": [543, 347, 164, 33], "900 K": [528, 398, 208, 59]}}, "conductivity_over_relaxation_time_1e18_per_ohm_m_s": {"300 K": [0.046, 0.45, 4.1, 18], "600 K": [0.04, 0.4, 3.7, 17], "900 K": [0.037, 0.34, 3.1, 16]}, "conductivity_over_relaxation_time_by_axis_1e18_per_ohm_m_s": {"best conducting": {"300 K": [0.086, 0.85, 7.5, 21], "600 K": [0.073, 0.73, 6.5, 21], "900 K": [0.062, 0.58, 5.3, 20]}, "second": {"300 K": [0.031, 0.31, 2.9, 21], "600 K": [0.029, 0.29, 2.8, 21], "900 K": [0.03, 0.27, 2.6, 19]}, "third": {"300 K": [0.02, 0.2, 1.9, 10], "600 K": [0.019, 0.19, 1.8, 9.9], "900 K": [0.018, 0.16, 1.5, 9.1]}}, "undoped_seebeck_coefficient_microvolt_per_K": {"600 K": 107, "900 K": 52}, "undoped_seebeck_coefficient_with_scattering_by_density_of_states_microvolt_per_K": {"600 K": 233, "900 K": 122}, "undoped_seebeck_coefficient_by_axis_microvolt_per_K": {"best conducting": {"600 K": 596, "900 K": -243}, "second": {"600 K": -320, "900 K": 396}, "third": {"600 K": -111, "900 K": -27}}, "undoped_conductivity_over_relaxation_time_1e18_per_ohm_m_s": {"600 K": 0.00035, "900 K": 0.013}, "undoped_conductivity_over_relaxation_time_by_axis_1e18_per_ohm_m_s": {"best conducting": {"600 K": 0.00045, "900 K": 0.017}, "second": {"600 K": 0.00041, "900 K": 0.016}, "third": {"600 K": 0.00021, "900 K": 0.0074}}, "undoped_carriers_of_each_sign_per_cm3": {"600 K": 4900000000000000.0, "900 K": 2.1e+17}, "fermi_level_below_the_valence_band_top_eV": {"300 K": [-0.07, 0.0, 0.1, 0.37], "600 K": [-0.2, -0.08, 0.07, 0.36], "900 K": [-0.35, -0.17, 0.03, 0.34]}, "conductivity_mass_in_electron_masses": {"300 K": [0.61, 0.62, 0.69, 1.6], "600 K": [0.7, 0.7, 0.77, 1.6], "900 K": [0.83, 0.84, 0.9, 1.7]}, "seebeck_mass_in_electron_masses": {"300 K": [0.69, 0.69, 0.71, null], "600 K": [0.7, 0.7, 0.69, 0.46], "900 K": [0.69, 0.69, 0.68, 0.62]}, "highest_power_factor_over_relaxation_time_1e10_W_per_m_K2_s": {"300 K": 3.8, "600 K": 8.9, "900 K": 13}, "doping_at_that_power_factor_per_cm3": {"300 K": 5e+19, "600 K": 1e+20, "900 K": 1e+20}, "seebeck_coefficient_at_that_power_factor_microvolt_per_K": {"300 K": 138, "600 K": 158, "900 K": 172}, "gap_of_these_bands_eV": 0.96}, "ground_state": {"method": "r²SCAN", "program": "dft", "energy_above_hull_meV_per_atom": 32, "magnetic_order": "none"}, "notes_on_the_results": {"notes": ["The undoped crystal's own electrons and holes change the coefficient by 10 μV/K or more up to 10¹⁸ per cm³ at 900 K, and the second set's often at heavier doping and lower temperature too. Those values hang on the gap, and on giving electrons and holes the same relaxation time. r²SCAN usually makes a gap too narrow. HSE06 gives these bands a gap of 1.45 eV.", "The bands have a gap of 0.96 eV, against a gap of 0.97 eV without spin–orbit coupling. r²SCAN puts empty f bands too low and filled ones too high, so these results would be unreliable if the narrow f bands of La lay near a band edge, which this calculation doesn't tell.", "Within 0.3 eV of their top, the valence bands have maxima at Γ (one valley).", "The sums count the calculated bands' states within 1.2 eV of the band edges, with BoltzTraP2's limit on the Fermi function's argument (fd._FD_XMAX) set to 60. For the second set, our script finds the mean squared velocity at each energy in bins of 0.005 meV, on up to eight randomly shifted k-meshes.", "BoltzTraP2 interpolated the bands from 306 k-points that symmetry leaves distinct, and misses further points near the edges by about 1 meV. The crystal's lattice planes lie up to 10.3 Å apart, so each k-point near a band edge was put on a line of 12 across the zone, at right angles to those planes. As a check, the sums were repeated with lines of half as many, and with a Fourier series that is smoother from one line to the next, each time with other random shifts. That changes the given tables of Seebeck coefficients and conductivities by 2% or less, with a coefficient's size taken as at least 86 μV/K and at most 500. Any that it changes by over 5%, or doesn't give, is null, as is an axis's coefficient wherever its conductivity is. So is any mass or power factor that rests on one, or itself changes by over 10%, or whose best doping isn't settled. A Seebeck mass is also null where the coefficient is under 10 μV/K in size.", "The undoped values hang on the gap, and the coefficient above all on the assumption that electrons and holes have the same relaxation time. At 600 K they hold only for a perfect crystal, since a real one's defects can outnumber so few carriers. At 300 K so few carriers cross the gap that they aren't given.", "The remaining notes are on the crystal's structure and ground state.", "At its size, the gap in r²SCAN is typically 20 to 40% too narrow, by our tests, and can be under half the real one."]}, "run_times": {"this_property": ["r²SCAN+SOC single point with band energies, 3 runs (20 atoms, 48 k-points): from 37 s (bands at 30 k-points) to 79 s (bands at 75 k-points) on 16 vCPUs (Intel Xeon), summing to 2.9 min.", "r²SCAN+SOC single point with band energies (20 atoms, 48 k-points, bands at 171 k-points): 2.0 min on 16 vCPUs (Intel Xeon).", "BoltzTraP2, band interpolation and Boltzmann transport, 3 runs (20 atoms, 13 bands): from 10 s (243 irreducible k-points) to 11 s (306 irreducible k-points) on 4 vCPUs (AMD EPYC), summing to 31 s.", "BoltzTraP2, band interpolation and search for valleys (20 atoms, 13 bands, 141 irreducible k-points): 3 s on 4 vCPUs (AMD EPYC).", "Together these used 81 vCPU-minutes."]}}